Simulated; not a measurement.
{"formula": "Y2RuF2", "space_group": "I4/mmm", "property": "Mössbauer parameters", "of": {"nucleus": "99Ru"}, "method": {"name": "r²SCAN", "program": "dft", "known_error": "In our tests its isomer shifts missed 11 measured ones by 0.06 mm/s on average, of a range of 1.9."}, "notes": ["The parameters are for atoms at rest. Velocities are for the γ ray of 89.4 keV. The coupling is eQVzz, for the excited level's tabulated quadrupole moment Q of +231 mb (Stone, IAEA, INDC(NDS)-0833, 2021).", "The isomer shift is against Ru metal, from the density at the nucleus by a straight line that is fitted to the measured shifts of 11 sites. Four of those are complex ions, which we calculated in salts of our own choice. We haven't compared this nucleus's calculated couplings with measured ones."], "values": {"sites": {"Ru": {"isomer_shift_mm_per_s": -0.04, "quadrupole_coupling_mm_per_s": 0.92, "Vzz_1e21_V_per_m2": 11.9, "asymmetry": 0, "Vzz_axis": "along c"}}}, "structure": {"cell": {"a": 3.528, "c": 13.054}, "sites": [["Y", "4e", 0, 0, 0.3726], ["Ru", "2a", 0, 0, 0], ["F", "4d", 0, 0.5, 0.25]], "relaxed_in": "r²SCAN", "starting_structure": "a calculated one from the Alexandria database"}, "ground_state": {"method": "r²SCAN", "program": "dft", "energy_above_hull_meV_per_atom": 70, "magnetic_order": "none"}, "notes_on_the_results": {"notes": ["By Löwdin's projections, Ru's d orbitals hold 7.63 electrons, and dxy + dx²−y² − (dxz + dyz)/2 − dz² is −0.27, with z along the axis of Vzz. These counts move charge from anions to cations, so they compare only between sites with like neighbours, and to about 0.03 electron. A positive imbalance makes Vzz more positive, but uneven p orbitals, which aren't counted, often outweigh it."]}, "run_times": {"this_property": ["r²SCAN single point with electric field gradients (5 atoms, 6,561 k-points): 11 s on 16 vCPUs (AMD EPYC).", "r²SCAN single point with electric field gradients (5 atoms, 2,352 k-points): 12 s on 4 vCPUs (AMD EPYC).", "r²SCAN single point (5 atoms, 1,125 k-points): 9 s on 4 vCPUs (AMD EPYC).", "Together these used 4.3 vCPU-minutes."]}}